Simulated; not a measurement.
{"series": "Ions by the loss of X from Sn(OMe)X, in the gas", "what_changes": "the ligand X", "about": "These values are gathered from the members' own records, and the series may have further members that aren't given here. A pair of members is compared in the methods that have both. The methods disagree on it if two put it in opposite orders, each by more than any stated margin, and it's otherwise too close to tell if one is within that margin. Signs are counted likewise. A percentage is null where the mean size is within the margin. Agreement between methods doesn't show that they're right.", "quantities": [{"quantity": "the threshold at 0 K of dissociative attachment, with the electron on what is lost, in eV", "methods_and_checks": ["A threshold is the least energy that an electron has to bring for the parts at rest, with no barrier or resonance calculated, and a negative one means that the step gives out energy. Single points in PySCF, in a triple-zeta basis with diffuse functions (quadruple zeta for CCSD(T)), on ωB97X-D3(BJ) structures, with a shared spin–orbit shift and, unless the value is vertical, zero-point energy. A member may never have been made. Each ion has the lowest form that any start reached. Other isomers weren't searched for, and may lie lower. Thresholds of attachment aren't checked against measurements."], "members": [{"member": "e⁻ + SnH(OMe) → Sn(OMe) + H⁻ (X = H)", "ωB97M-V": 1.92, "PBE0-D3(BJ)": 1.99, "r²SCAN-D4": 1.93, "B2GP-PLYP-D3(BJ)": 2.07, "CCSD(T)": 1.96}, {"member": "e⁻ + SnMe(OMe) → Sn(OMe) + CH3⁻ (X = Me)", "ωB97M-V": 2.44, "PBE0-D3(BJ)": 2.49, "r²SCAN-D4": 2.42, "B2GP-PLYP-D3(BJ)": 2.48, "CCSD(T)": 2.44}, {"member": "e⁻ + SnCl(OMe) → Sn(OMe) + Cl⁻ (X = Cl)", "ωB97M-V": 0.6, "PBE0-D3(BJ)": 0.64, "r²SCAN-D4": 0.64, "B2GP-PLYP-D3(BJ)": 0.66, "CCSD(T)": 0.64}, {"member": "e⁻ + Sn(OMe)2 → Sn(OMe) + OCH3⁻ (X = OMe, methoxo)", "ωB97M-V": 2.01, "PBE0-D3(BJ)": 1.96, "r²SCAN-D4": 1.98, "B2GP-PLYP-D3(BJ)": 2.07, "CCSD(T)": 2.07}], "agreement": {"margin": 0.05, "all methods": {"on_each_member's_sign": {"agree": 4, "disagree": 0}, "on_each_pair's_order": {"agree": 5, "disagree": 0, "too_close_to_tell": 1}}, "PBE0-D3(BJ) against ωB97M-V": {"on_each_member's_sign": {"agree": 4, "disagree": 0}, "on_each_pair's_order": {"agree": 5, "disagree": 0, "too_close_to_tell": 1}, "mean_difference": 0.0275, "mean_absolute_difference_as_percent_of_the_mean_size": 3.0, "mean_absolute_difference_in_changes_between_members_as_percent_of_their_mean_size": 6.6}, "r²SCAN-D4 against ωB97M-V": {"on_each_member's_sign": {"agree": 4, "disagree": 0}, "on_each_pair's_order": {"agree": 5, "disagree": 0, "too_close_to_tell": 1}, "mean_difference": 0.0, "mean_absolute_difference_as_percent_of_the_mean_size": 1.4, "mean_absolute_difference_in_changes_between_members_as_percent_of_their_mean_size": 4.3}, "B2GP-PLYP-D3(BJ) against ωB97M-V": {"on_each_member's_sign": {"agree": 4, "disagree": 0}, "on_each_pair's_order": {"agree": 5, "disagree": 0, "too_close_to_tell": 1}, "mean_difference": 0.0775, "mean_absolute_difference_as_percent_of_the_mean_size": 4.4, "mean_absolute_difference_in_changes_between_members_as_percent_of_their_mean_size": 5.9}, "CCSD(T) against ωB97M-V": {"on_each_member's_sign": {"agree": 4, "disagree": 0}, "on_each_pair's_order": {"agree": 6, "disagree": 0}, "mean_difference": 0.035, "mean_absolute_difference_as_percent_of_the_mean_size": 2.0, "mean_absolute_difference_in_changes_between_members_as_percent_of_their_mean_size": 3.2}}}, {"quantity": "the threshold at 0 K of dissociative ionisation, in eV", "methods_and_checks": ["A threshold is the least energy that an electron has to bring for the parts at rest, with no barrier or resonance calculated, and a negative one means that the step gives out energy. Single points in PySCF, in a triple-zeta basis with diffuse functions (quadruple zeta for CCSD(T)), on ωB97X-D3(BJ) structures, with a shared spin–orbit shift and, unless the value is vertical, zero-point energy. A member may never have been made. Each ion has the lowest form that any start reached. Other isomers weren't searched for, and may lie lower. The check that follows covers only the members that are marked as within it. On 16 measured thresholds of dissociative ionisation (of halomethanes, three hydrides and three carbonyls), ωB97M-V is off by a mean of 0.25 eV (2.1%), which passes the limit of 3% that was set beforehand, as do its trends."], "members": [{"member": "e⁻ + SnH(OMe) → Sn(OMe)⁺ + H + 2 e⁻ (X = H)", "ωB97M-V": 9.09, "PBE0-D3(BJ)": 9.03, "r²SCAN-D4": 9.09, "B2GP-PLYP-D3(BJ)": 8.92, "CCSD(T)": 9.1}, {"member": "e⁻ + SnMe(OMe) → Sn(OMe)⁺ + CH3 + 2 e⁻ (X = Me)", "ωB97M-V": 8.9, "PBE0-D3(BJ)": 8.87, "r²SCAN-D4": 8.77, "B2GP-PLYP-D3(BJ)": 8.77, "CCSD(T)": 8.91}, {"member": "e⁻ + SnCl(OMe) → Sn(OMe)⁺ + Cl + 2 e⁻ (X = Cl)", "ωB97M-V": 10.6, "PBE0-D3(BJ)": 10.62, "r²SCAN-D4": 10.69, "B2GP-PLYP-D3(BJ)": 10.51, "CCSD(T)": 10.58}, {"member": "e⁻ + Sn(OMe)2 → Sn(OMe)⁺ + OCH3 + 2 e⁻ (X = OMe, methoxo)", "ωB97M-V": 9.88, "PBE0-D3(BJ)": 9.79, "r²SCAN-D4": 9.84, "B2GP-PLYP-D3(BJ)": 9.91, "CCSD(T)": 10.03}], "agreement": {"margin": 0.05, "all methods": {"on_each_member's_sign": {"agree": 4, "disagree": 0}, "on_each_pair's_order": {"agree": 6, "disagree": 0}}, "PBE0-D3(BJ) against ωB97M-V": {"on_each_member's_sign": {"agree": 4, "disagree": 0}, "on_each_pair's_order": {"agree": 6, "disagree": 0}, "mean_difference": -0.04, "mean_absolute_difference_as_percent_of_the_mean_size": 0.5, "mean_absolute_difference_in_changes_between_members_as_percent_of_their_mean_size": 6.1}, "r²SCAN-D4 against ωB97M-V": {"on_each_member's_sign": {"agree": 4, "disagree": 0}, "on_each_pair's_order": {"agree": 6, "disagree": 0}, "mean_difference": -0.02, "mean_absolute_difference_as_percent_of_the_mean_size": 0.7, "mean_absolute_difference_in_changes_between_members_as_percent_of_their_mean_size": 11.9}, "B2GP-PLYP-D3(BJ) against ωB97M-V": {"on_each_member's_sign": {"agree": 4, "disagree": 0}, "on_each_pair's_order": {"agree": 6, "disagree": 0}, "mean_difference": -0.09, "mean_absolute_difference_as_percent_of_the_mean_size": 1.1, "mean_absolute_difference_in_changes_between_members_as_percent_of_their_mean_size": 10.9}, "CCSD(T) against ωB97M-V": {"on_each_member's_sign": {"agree": 4, "disagree": 0}, "on_each_pair's_order": {"agree": 6, "disagree": 0}, "mean_difference": 0.0375, "mean_absolute_difference_as_percent_of_the_mean_size": 0.5, "mean_absolute_difference_in_changes_between_members_as_percent_of_their_mean_size": 8.7}}}, {"quantity": "the threshold at 0 K of dissociative attachment, with the electron on what remains, in eV", "methods_and_checks": ["A threshold is the least energy that an electron has to bring for the parts at rest, with no barrier or resonance calculated, and a negative one means that the step gives out energy. Single points in PySCF, in a triple-zeta basis with diffuse functions (quadruple zeta for CCSD(T)), on ωB97X-D3(BJ) structures, with a shared spin–orbit shift and, unless the value is vertical, zero-point energy. A member may never have been made. Each ion has the lowest form that any start reached. Other isomers weren't searched for, and may lie lower. Thresholds of attachment aren't checked against measurements."], "members": [{"member": "e⁻ + SnH(OMe) → Sn(OMe)⁻ + H (X = H)", "ωB97M-V": 1.79, "PBE0-D3(BJ)": 1.58, "r²SCAN-D4": 1.55, "B2GP-PLYP-D3(BJ)": 1.71, "CCSD(T)": 1.72}, {"member": "e⁻ + SnMe(OMe) → Sn(OMe)⁻ + CH3 (X = Me)", "ωB97M-V": 1.6, "PBE0-D3(BJ)": 1.42, "r²SCAN-D4": 1.23, "B2GP-PLYP-D3(BJ)": 1.56, "CCSD(T)": 1.53}, {"member": "e⁻ + SnCl(OMe) → Sn(OMe)⁻ + Cl (X = Cl)", "ωB97M-V": 3.29, "PBE0-D3(BJ)": 3.17, "r²SCAN-D4": 3.15, "B2GP-PLYP-D3(BJ)": 3.29, "CCSD(T)": 3.2}, {"member": "e⁻ + Sn(OMe)2 → Sn(OMe)⁻ + OCH3 (X = OMe, methoxo)", "ωB97M-V": 2.58, "PBE0-D3(BJ)": 2.34, "r²SCAN-D4": 2.3, "B2GP-PLYP-D3(BJ)": 2.7, "CCSD(T)": 2.66}], "agreement": {"margin": 0.05, "all methods": {"on_each_member's_sign": {"agree": 4, "disagree": 0}, "on_each_pair's_order": {"agree": 6, "disagree": 0}}, "PBE0-D3(BJ) against ωB97M-V": {"on_each_member's_sign": {"agree": 4, "disagree": 0}, "on_each_pair's_order": {"agree": 6, "disagree": 0}, "mean_difference": -0.188, "mean_absolute_difference_as_percent_of_the_mean_size": 8.1, "mean_absolute_difference_in_changes_between_members_as_percent_of_their_mean_size": 6.7}, "r²SCAN-D4 against ωB97M-V": {"on_each_member's_sign": {"agree": 4, "disagree": 0}, "on_each_pair's_order": {"agree": 6, "disagree": 0}, "mean_difference": -0.258, "mean_absolute_difference_as_percent_of_the_mean_size": 11.1, "mean_absolute_difference_in_changes_between_members_as_percent_of_their_mean_size": 12.5}, "B2GP-PLYP-D3(BJ) against ωB97M-V": {"on_each_member's_sign": {"agree": 4, "disagree": 0}, "on_each_pair's_order": {"agree": 6, "disagree": 0}, "mean_difference": 0.0, "mean_absolute_difference_as_percent_of_the_mean_size": 2.6, "mean_absolute_difference_in_changes_between_members_as_percent_of_their_mean_size": 10.9}, "CCSD(T) against ωB97M-V": {"on_each_member's_sign": {"agree": 4, "disagree": 0}, "on_each_pair's_order": {"agree": 6, "disagree": 0}, "mean_difference": -0.0375, "mean_absolute_difference_as_percent_of_the_mean_size": 3.3, "mean_absolute_difference_in_changes_between_members_as_percent_of_their_mean_size": 8.7}}}]}